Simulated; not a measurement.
{"formula": "BaAu3Al", "space_group": "Immm", "property": "relaxed structure and formation energy", "method": {"name": "r²SCAN", "program": "dft", "known_error": "On alloys and other crystals with few anions or none in our tests, it missed measured formation enthalpies by 0.05 eV per atom and volumes by 1.5% on average. Its competing phases and elements may have used any of our builds. Put on one zero, their energies agreed within 0.13 meV per atom in nine of ten, but about one magnetic run in fifty ended in another state."}, "notes": ["A learned potential took the relaxation's first steps, and DFT finished it. No distortion of lower symmetry was looked for, except any that an order of spins or orbitals brings, so the crystal may be unstable against one.", "The values with spin–orbit coupling rest on a further run, with no atom moved. All the others leave it out.", "The hull is built from a list of measured and predicted phases of these elements, in the same method. Most of those were relaxed by a learned potential and then loosely by DFT, which in a few left the potential's cell as it was.", "In our tests the cohesive energies of 22 transition metals missed by 0.4 eV per atom on average, and a compound carries its elements' errors in proportion.", "The states at the Fermi level are averaged over about 0.1 eV.", "A label such as Au1 counts that element's sites, in the structure's order.", "The formation energy is relative to bcc Ba, fcc Au and fcc Al.", "Our list of phases has no other structure of this formula, so none was compared."], "structure": {"cell": {"a": 6.932, "b": 8.216, "c": 8.633}, "sites": [["Ba", "4i", 0, 0, 0.2712], ["Au", "4j", 0.5, 0, 0.2482], ["Au", "8n", 0.3006, 0.1776, 0], ["Al", "4g", 0, 0.3374, 0]], "relaxed_in": "r²SCAN", "before_relaxation": {"source": "a calculated one from the Alexandria database", "space_group": "Immm", "cell": {"a": 7.012, "b": 8.272, "c": 8.725}, "sites": [["Ba", "4i", 0, 0, 0.2695], ["Au", "4j", 0.5, 0, 0.2483], ["Au", "8n", 0.2997, 0.1787, 0], ["Al", "4g", 0, 0.3382, 0]]}}, "values": {"formation_energy_eV_per_atom": -0.648, "energy_above_hull_meV_per_atom": 61, "cohesive_energy_eV_per_atom": 3.83, "band_gap_eV": 0.0, "states_at_fermi_level_per_eV_per_atom": 0.37, "unenhanced_sommerfeld_coefficient_mJ_per_K2_per_mol_of_atoms": 0.88, "density_g_per_cm3": 10.2, "volume_Å3_per_atom": 24.58, "magnetic_order": "none", "formation_energy_with_spin_orbit_eV_per_atom": -0.647, "band_gap_with_spin_orbit_eV": 0.0, "states_at_fermi_level_with_spin_orbit_per_eV_per_atom": 0.38, "dimensions_of_bonding": 3, "is_polar": false, "nearest_neighbours_Å": {"Au–Al": 2.46, "Ba–Au": 3.46}, "neighbours": {"Ba": "10 Au (4 at 3.46, 2 at 3.47 and 4 at 3.58 Å), 2 Al at 3.63 Å and 1 Ba at 3.95 Å", "Au1": "2 Al at 2.55 Å (63° apart), 4 Au at 2.94 Å and 2 Ba at 3.47 Å", "Au2": "1 Al at 2.46 Å, 4 Au (1 at 2.76, 1 at 2.92 and 2 at 2.94 Å) and 4 Ba (2 at 3.46 and 2 at 3.58 Å)", "Al": "4 Au (2 at 2.46 and 2 at 2.55 Å), 1 Al at 2.67 Å and 2 Ba at 3.63 Å"}, "lowest_mixture_of_other_formulas": [{"formula": "BaAu5Al2", "space_group": "Pnma", "share_of_atoms": 0.4, "formation_energy_eV_per_atom": -0.625, "structure_is_by_analogy": true}, {"formula": "BaAu2", "space_group": "P6/mmm", "share_of_atoms": 0.3, "formation_energy_eV_per_atom": -0.816, "structure_is_from": "the Materials Project"}, {"formula": "BaAu3Al2", "space_group": "Pnma", "share_of_atoms": 0.3, "formation_energy_eV_per_atom": -0.714, "structure_is_by_analogy": true}], "energy_above_that_mixture_meV_per_atom": 61}, "notes_on_the_results": {"notes": ["No lower state came from starting with parallel spins."]}, "run_times": {"relaxation_and_ground_state": ["The learned potential PET-MAD, first guess at the structure, which DFT may not use (10 atoms): 8 s on 4 vCPUs (AMD EPYC).", "r²SCAN single point, 5 runs (10 atoms): from 8 s (45 k-points, spin-polarised) to 20 s (7×7×7 k-mesh) on 4 vCPUs (AMD EPYC), summing to 72 s.", "r²SCAN relaxation (10 atoms, 192 k-points, 4 steps): 13 s on 16 vCPUs (AMD EPYC).", "r²SCAN single point with band energies (10 atoms, 192 k-points, bands at 145 k-points): 13 s on 16 vCPUs (AMD EPYC).", "r²SCAN single point with density of states (10 atoms, 108 k-points, 864-point k-mesh for the density of states): 14 s on 16 vCPUs (AMD EPYC).", "r²SCAN+SOC single point with density of states (10 atoms, 108 k-points, 864-point k-mesh for the density of states): 37 s on 16 vCPUs (AMD EPYC).", "Together these used 26 vCPU-minutes."]}}